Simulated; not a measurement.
{"formula": "C19H16N2O", "space_group": "P-1", "property": "spin–orbit splittings at the band edges", "method": {"name": "r²SCAN with spin–orbit coupling", "program": "dft", "known_error": "In our tests on 11 semiconductors with no atom heavier than tellurium, r²SCAN's split-off energies were typically 5% under the measured ones (in Carrier and Wei, arXiv:cond-mat/0403409), while its gaps are usually too narrow, and its spin splittings have had only one test against measurement (Sakano et al., arXiv:1205.3005)."}, "notes": ["The bands, and so the gap, were made self-consistent with spin–orbit coupling, with no atom moved.", "The crystal has an inversion, which with time reversal keeps every level twofold, so no band's spins are split.", "Coordinates of k are in the reciprocal axes of the conventional cell.", "The remaining notes are on the crystal's structure and ground state.", "In a crystal of molecules, the gap in r²SCAN+rVV10 was typically 35 to 45% narrower than by G₀W₀ in our tests."], "values": {"r²SCAN_gap_without_the_coupling_eV": 2.88, "r²SCAN_gap_with_the_coupling_eV": 2.88, "valence_top_at": "zone-boundary point k = (0.5, 0, −0.5)", "conduction_bottom_at": "zone-boundary point k = (0.5, −0.5, 0.5)", "valence_spin_splitting_meV": 0, "valence_spin_splitting_coefficient_α_eV_Å": 0, "conduction_spin_splitting_meV": 0, "conduction_spin_splitting_coefficient_α_eV_Å": 0}, "structure": {"cell": {"a": 7.893, "b": 8.667, "c": 10.871, "alpha": 107.45, "beta": 93.32, "gamma": 93.97}, "sites": [["C", "2i", 0.0346, 0.4219, 0.1157], ["C", "2i", 0.0485, 0.6309, 0.3723], ["C", "2i", 0.0475, 0.7059, 0.5053], ["C", "2i", 0.1109, 0.3921, 0.718], ["C", "2i", 0.114, 0.2474, 0.4308], ["C", "2i", 0.1158, 0.2515, 0.7681], ["C", "2i", 0.1866, 0.4862, 0.1793], ["C", "2i", 0.1985, 0.5818, 0.3145], ["C", "2i", 0.1861, 0.0976, 0.4532], ["C", "2i", 0.2038, 0.7359, 0.5798], ["C", "2i", 0.2074, 0.8913, 0.9733], ["C", "2i", 0.2475, 0.046, 0.0586], ["C", "2i", 0.2782, 0.6033, 0.8869], ["C", "2i", 0.2971, 0.7635, 0.987], ["C", "2i", 0.3527, 0.6153, 0.3915], ["C", "2i", 0.3543, 0.693, 0.5233], ["C", "2i", 0.3736, 0.0732, 0.159], ["C", "2i", 0.4248, 0.791, 0.0878], ["C", "2i", 0.461, 0.9453, 0.1747], ["H", "2i", 0.0199, 0.339, 0.0184], ["H", "2i", 0.088, 0.2249, 0.3267], ["H", "2i", 0.0944, -0.0086, 0.416], ["H", "2i", 0.1121, 0.8735, 0.8933], ["H", "2i", 0.1833, 0.1459, 0.0439], ["H", "2i", 0.2065, 0.7961, 0.6831], ["H", "2i", 0.2105, 0.3516, 0.4632], ["H", "2i", 0.2192, 0.1129, 0.5553], ["H", "2i", 0.226, 0.3985, 0.6682], ["H", "2i", 0.3024, 0.4559, 0.1322], ["H", "2i", 0.3009, 0.0707, 0.4026], ["H", "2i", 0.4052, 0.1959, 0.2232], ["H", "2i", 0.4683, 0.5775, 0.3466], ["H", "2i", 0.4741, 0.7188, 0.5828], ["H", "2i", 0.4395, 0.0338, 0.7476], ["H", "2i", 0.4956, 0.6914, 0.0963], ["O", "2i", 0.4014, 0.5272, 0.8514], ["N", "2i", 0.1112, 0.1406, 0.8062], ["N", "2i", 0.1173, 0.5408, 0.8272]], "relaxed_in": "r²SCAN+rVV10", "starting_structure": "a measured one from the Crystallography Open Database"}, "ground_state": {"method": "r²SCAN+rVV10", "program": "dft", "energy_above_hull_meV_per_atom": 200, "magnetic_order": "none"}, "notes_on_the_results": {"notes": ["Without the coupling, neither edge is a threefold level that lies clear of the other bands, so no split-off energy is given.", "The remaining notes are on the crystal's structure and ground state.", "Its volume ends 7% smaller than in the measured structure from which it began. The calculation leaves out thermal and zero-point expansion."]}, "run_times": {"this_property": ["r²SCAN single point, 2 runs (76 atoms): 11 s (18 k-points) and 30 s (72 k-points) on 16 vCPUs (Intel Xeon).", "r²SCAN single point with band energies, 2 runs (76 atoms, 18 k-points): 31 s (bands at 31 k-points) and 62 s (bands at 96 k-points) on 16 vCPUs (Intel Xeon).", "r²SCAN+SOC single point with band energies (76 atoms, 18 k-points, with a search for the band edges over many further k-points): 35 s on 16 vCPUs (Intel Xeon).", "Together these used 45 vCPU-minutes."]}}